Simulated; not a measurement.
{"formula": "Ca2Mn2O5", "space_group": "Pbam", "property": "band gap", "method": {"name": "HSE06, without phonons or spin–orbit coupling", "program": "dft", "known_error": "In our tests on 44 magnetic insulators of 3d metals, HSE06 missed the measured gap, mostly an edge of absorption, by 0.7 eV on average, and was usually too wide."}, "notes": ["Whether the gap is direct is judged in the zone of the magnetic cell, which is twice as large as the crystal's primitive cell and folds its bands.", "Excitations within a partly filled d shell can absorb light far below this gap.", "The remaining notes are on the crystal's structure and ground state.", "r²SCAN+U can choose the wrong magnetic order, or give one to a crystal that really has none."], "values": {"band_gap_eV": 3.48, "gap_type": "direct", "least_direct_gap_eV": 3.48, "sizes_of_the_largest_moments_within_atomic_spheres_μB": {"Mn": 3.16}}, "structure": {"cell": {"a": 5.409, "b": 10.117, "c": 3.766}, "sites": [["Ca", "4g", 0.1817, 0.1368, 0], ["Mn", "4h", 0.2138, 0.3851, 0.5], ["O", "2b", 0, 0, 0.5], ["O", "4g", 0.2113, 0.3974, 0], ["O", "4h", 0.0808, 0.711, 0.5]], "relaxed_in": "r²SCAN+U (U = 1.7 eV on Mn)", "starting_structure": "a calculated one from the Materials Project"}, "ground_state": {"method": "r²SCAN+U", "program": "dft", "energy_above_hull_meV_per_atom": 33, "band_gap_eV": 2.2, "magnetic_order": "antiferromagnetic"}, "run_times": {"this_property": ["HSE06 single point with band energies (36 atoms, 16 k-points, bands at 5 k-points, spin-polarised): 11 min on 16 vCPUs (Intel Xeon)."]}}